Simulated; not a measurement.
{"formula": "RbCuCl3", "space_group": "C2/c", "property": "band gap and magnetic moments under pressure", "method": {"name": "r²SCAN+rVV10, from cells of slightly less and more volume with the shape and atoms relaxed, at 0 K", "program": "dft", "known_error": "In our tests of r²SCAN on nine mostly stiff crystals without moments, the gap's dE/d ln V was on average 1.0 eV from the measured one and its dE/dP 7 meV per GPa, though a soft crystal's error per GPa can be many times that, and those tests say nothing of a magnet's slopes."}, "notes": ["The remaining notes are on the crystal's structure and ground state.", "A real form can lie above another if it is made at high pressure or temperature. DFT can also misrank two forms, as r²SCAN puts rutile above anatase, and hcp Co above bcc.", "Without a U, the gap in r²SCAN+rVV10 of a compound with moments on an open d shell can be several times too narrow.", "r²SCAN+rVV10 can choose the wrong magnetic order, or give one to a crystal that really has none."], "caution": "The crystal's structure or ground state is in some doubt; see the notes after the results.", "values": {"gap_slope_with_pressure_meV_per_GPa": -107, "gap_slope_with_log_volume_eV": 2.05, "least_direct_gap_slope_with_log_volume_eV": 1.9, "log_moment_slope_with_log_volume": 0.19, "hydrostatic_bulk_modulus_GPa": 19.2}, "structure": {"cell": {"a": 11.945, "b": 6.84, "c": 12.099, "beta": 90.53}, "sites": [["Rb", "8f", 0.1669, 0.4795, 0.3733], ["Cu", "4a", 0, 0, 0], ["Cu", "4e", 0, 0.9571, 0.25], ["Cl", "8f", 0.0745, 0.2025, 0.1377], ["Cl", "8f", 0.0847, 0.2764, 0.6434], ["Cl", "8f", 0.1645, 0.0181, 0.9052]], "relaxed_in": "r²SCAN+rVV10", "starting_structure": "a calculated one from the Materials Project"}, "ground_state": {"method": "r²SCAN+rVV10", "program": "dft", "energy_above_hull_meV_per_atom": 15, "band_gap_eV": 0.93, "magnetic_order": "antiferromagnetic"}, "notes_on_the_results": {"notes": ["With 2% less and more volume (steps of 0.02 in ln V), and the shape and atoms relaxed, in the same magnetic order, the pressure changes by +0.41 and −0.36 GPa, which is a bulk modulus of 19.2 GPa. Each 1% of volume changes a by 0.28%, b by 0.30% and c by 0.42%, and the angles too.", "The r²SCAN+rVV10 gap changes by −41 meV when squeezed and by +41 meV when stretched, so dE/d ln V is 2.05 eV and dE/dP is −106.5 meV per GPa.", "The least direct gap changes by −38 meV when squeezed and by +38 meV when stretched, so its dE/d ln V is 1.90 eV and its dE/dP is −98.7 meV per GPa.", "The integral of the spin density's size, which is 0.22 μB per atom, changes by −0.40% when squeezed and by +0.37% when stretched, so d ln m/d ln V is 0.19.", "The remaining notes are on the crystal's structure and ground state.", "The crystal lies 15 meV per atom above another structure of this formula, one from the Materials Project in space group I4/mcm."]}, "run_times": {"this_property": ["r²SCAN+rVV10 relaxation in a fixed cell, 11 runs (40 atoms, 48 k-points, spin-polarised): from 71 s (2 steps) to 2.3 min (4 steps) on 16 vCPUs (AMD EPYC), summing to 19 min.", "r²SCAN+rVV10 single point with band energies, 3 runs (40 atoms, 48 k-points, spin-polarised): from 70 s (bands at 30 k-points) to 77 s (bands at 29 k-points) on 16 vCPUs (AMD EPYC), summing to 3.6 min.", "Together these used 6.0 vCPU-hours."]}}